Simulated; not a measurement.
{"formula": "LaInGe", "space_group": "P3m1", "property": "relaxed structure and formation energy", "method": {"name": "r²SCAN", "program": "dft", "known_error": "On alloys and other crystals with few anions or none in our tests, it missed measured formation enthalpies by 0.05 eV per atom and volumes by 1.5% on average. Its competing phases and elements may have used any of our builds. Put on one zero, their energies agreed within 0.13 meV per atom in nine of ten, but about one magnetic run in fifty ended in another state."}, "notes": ["A learned potential took the relaxation's first steps, and DFT finished it. No distortion of lower symmetry was looked for, except any that an order of spins or orbitals brings, so the crystal may be unstable against one.", "The hull is built from a list of measured and predicted phases of these elements, in the same method. Most of those were relaxed by a learned potential and then loosely by DFT, which in a few left the potential's cell as it was.", "The states at the Fermi level are averaged over about 0.1 eV.", "The formation energy is relative to double hcp La, tetragonal In and diamond Ge."], "structure": {"cell": {"a": 4.43, "c": 4.815}, "sites": [["La", "1a", 0, 0, 0], ["In", "1b", "1/3", "2/3", 0.4332], ["Ge", "1c", "2/3", "1/3", 0.6355]], "relaxed_in": "r²SCAN", "before_relaxation": {"source": "a calculated one from the Alexandria database", "space_group": "P3m1", "cell": {"a": 4.475, "c": 4.735}, "sites": [["La", "1a", 0, 0, 0], ["In", "1b", "1/3", "2/3", 0.4333], ["Ge", "1c", "2/3", "1/3", 0.6355]]}}, "values": {"formation_energy_eV_per_atom": -0.742, "energy_above_hull_meV_per_atom": 19, "cohesive_energy_eV_per_atom": 4.14, "band_gap_eV": 0.0, "states_at_fermi_level_per_eV_per_atom": 0.15, "unenhanced_sommerfeld_coefficient_mJ_per_K2_per_mol_of_atoms": 0.35, "density_g_per_cm3": 6.62, "volume_Å3_per_atom": 27.27, "magnetic_order": "none", "dimensions_of_bonding": 3, "is_polar": true, "nearest_neighbours_Å": {"In–Ge": 2.74, "La–Ge": 3.1}, "neighbours": {"La": "3 Ge at 3.10 Å and 3 In at 3.30 Å", "In": "3 Ge at 2.74 Å and 3 La at 3.30 Å", "Ge": "3 In at 2.74 Å and 3 La at 3.10 Å"}, "lowest_mixture_of_other_formulas": [{"formula": "La3Ge5", "space_group": "Fdd2", "share_of_atoms": 0.381, "formation_energy_eV_per_atom": -0.855, "structure_is_from": "the Materials Project"}, {"formula": "LaIn3", "space_group": "P6_3/mmc", "share_of_atoms": 0.381, "formation_energy_eV_per_atom": -0.598, "structure_is_by_analogy": true}, {"formula": "La2InGe2", "space_group": "P4/mbm", "share_of_atoms": 0.238, "formation_energy_eV_per_atom": -0.868, "structure_is_from": "the Materials Project"}], "energy_above_that_mixture_meV_per_atom": 19}, "notes_on_the_results": {"notes": ["Another structure of this formula, one built by analogy with a form of LaAlGe, in space group I4_1md, lies 59 meV per atom above the crystal.", "No lower state came from starting with parallel spins.", "It has no gap, as the valence and conduction bands overlap, by at least 0.47 eV."]}, "run_times": {"relaxation_and_ground_state": ["The learned potential PET-MAD, first guess at the structure, which DFT may not use (3 atoms): 11 s on 4 vCPUs (AMD EPYC).", "r²SCAN single point, 4 runs (3 atoms): from 5 s (5×5×5 k-mesh, spin-polarised) to 7 s (486 k-points, spin-polarised, light settings) on 4 vCPUs (AMD EPYC), summing to 24 s.", "r²SCAN relaxation (3 atoms, 486 k-points, 6 steps): 11 s on 4 vCPUs (AMD EPYC).", "r²SCAN relaxation (3 atoms, 3,150 k-points, 5 steps): 19 s on 16 vCPUs (Intel Xeon).", "r²SCAN single point with band energies, 3 runs (3 atoms, 600 k-points): from 4 s (bands at 30 k-points) to 10 s (bands at 346 k-points) on 4 vCPUs (AMD EPYC), summing to 20 s.", "r²SCAN single point with band energies (3 atoms, 600 k-points, bands at 1,088 k-points): 7 s on 16 vCPUs (AMD EPYC).", "Together these used 11 vCPU-minutes."]}}